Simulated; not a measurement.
{"formula": "CaMg2Se3", "space_group": "Immm", "property": "spin–orbit splittings at the band edges", "method": {"name": "r²SCAN with spin–orbit coupling", "program": "dft", "known_error": "In our tests on 11 semiconductors with no atom heavier than tellurium, r²SCAN's split-off energies were typically 5% under the measured ones (in Carrier and Wei, arXiv:cond-mat/0403409), while its gaps are usually too narrow, and its spin splittings have had only one test against measurement (Sakano et al., arXiv:1205.3005)."}, "notes": ["The bands, and so the gap, were made self-consistent with spin–orbit coupling, with no atom moved.", "The crystal has an inversion, which with time reversal keeps every level twofold, so no band's spins are split.", "Coordinates of k are in the reciprocal axes of the conventional cell.", "The remaining notes are on the crystal's structure and ground state.", "The gap in r²SCAN is typically 20 to 30% too narrow, by our tests."], "structure": {"cell": {"a": 3.962, "b": 5.699, "c": 11.921}, "sites": [["Ca", "2a", 0, 0, 0], ["Mg", "4i", 0, 0, 0.333], ["Se", "2d", 0.5, 0, 0.5], ["Se", "4j", 0.5, 0, 0.1786]], "relaxed_in": "r²SCAN", "starting_structure": "a calculated one from the Alexandria database"}, "values": {"r²SCAN_gap_without_the_coupling_eV": 2.94, "r²SCAN_gap_with_the_coupling_eV": 2.84, "valence_top_at": "Γ", "conduction_bottom_at": "zone-boundary point k = (0.5, 0, 0.5)", "valence_split_off_energy_eV": 0.39, "valence_spin_splitting_meV": 0, "valence_spin_splitting_coefficient_α_eV_Å": 0, "conduction_spin_splitting_meV": 0, "conduction_spin_splitting_coefficient_α_eV_Å": 0}, "ground_state": {"method": "r²SCAN", "program": "dft", "energy_above_hull_meV_per_atom": 38, "magnetic_order": "none"}, "notes_on_the_results": {"notes": ["Without the coupling, the valence edge at Γ has three levels within 106 meV. With it, the second pair of levels there lies 75 meV lower than the first, and the third 438 meV lower. That fits one threefold level which the crystal field has split, with a split-off energy of 393 meV, though the levels' orbitals weren't examined.", "Without the coupling, the conduction edge isn't a threefold level that lies clear of the other bands, so it gets no split-off energy."]}, "run_times": {"this_property": ["r²SCAN+SOC single point with band energies (6 atoms, 64 k-points, with a search for the band edges over many further k-points): 10 s on 16 vCPUs (AMD EPYC)."]}}